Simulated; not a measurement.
{"formula": "CuTi3S6", "space_group": "R-3", "property": "orbital make-up of the electronic states", "method": {"name": "r²SCAN, with Löwdin's projections of the states", "program": "our DFT code", "known_error": "In our tests on 61 crystals, our DFT code and VASP agreed within 0.05 eV on a centre and 1 point on a share nine times in ten, but another choice of orbitals often changes a share by 10 to 60% of itself, and typically moves a centre by 0.1 eV, or by 0.3 for an early metal's d and 0.7 for a metal's p."}, "notes": ["Our DFT code projects the states on free atoms' orbitals, made orthogonal by Löwdin's method, and our own script averages over energy, so counts and shares are approximate.", "A shell's centre is the mean energy of the middle 80% of its filled states, over all its element's atoms, and its marks are the means around their 10% and 90% points. Its count includes its share of the bonds, so a formally empty shell has one too.", "Energies are from the Fermi level, and states are counted down to −12 eV, or −17 for Ti 3d and S 3p. A shell may have gaps between its marks, so its centre is a mean and needn't be a level. Weight in a distant band can pull a mark far out, and the centre too.", "Densities of states are of both spins, and are converged to about 5%, except beside narrow peaks and in dips. Those at the Fermi level are averaged over about 0.1 eV, so beside a steep edge they take in its tail.", "The rest of the states lies in shells that aren't named, such as most elements' outer s, or in no orbital, as between the atoms. Most metals' empty p shells aren't projected on, so their neighbours' counts and shares take in part of that weight."], "caution": "The crystal's structure or ground state is in some doubt; see the notes after the results.", "structure": {"cell": {"a": 5.912, "c": 17.526}, "sites": [["Cu", "3a", 0, 0, 0], ["Ti", "3b", 0, 0, 0.5], ["Ti", "6c", 0, 0, 0.1698], ["S", "18f", 0.0022, 0.3336, 0.5818]], "relaxed_in": "r²SCAN", "starting_structure": "a calculated one from the Alexandria database"}, "values": {"filled_shells": {"Cu 3d": {"electrons_per_atom": 9.6, "centre_eV": -2.74, "lower_mark_eV": -4.5, "upper_mark_eV": -1.3}, "Ti 3d": {"electrons_per_atom": 2.7, "centre_eV": -3.59, "lower_mark_eV": null, "upper_mark_eV": -0.8}, "S 3p": {"electrons_per_atom": 4.6, "centre_eV": -3.92, "lower_mark_eV": -5.8, "upper_mark_eV": -1.8}}, "states_at_the_fermi_level_per_eV_per_atom": 0.39, "mean_states_per_eV_per_atom_in_ranges_from_the_fermi_level": {"−1.5 to 0 eV": 0.32, "−0.3 to 0 eV": 0.28, "0 to 0.3 eV": 0.6, "0 to 1.5 eV": 0.89}, "shares_at_the_fermi_level_percent": {"Ti 3d": 73, "S 3p": 16, "Cu 3d": 4, "the rest": 6}, "states_at_the_fermi_level_per_eV_per_atom_of_its_element": {"Cu 3d": 0.15, "Ti 3d": 0.96, "S 3p": 0.11}}, "ground_state": {"method": "r²SCAN", "program": "our DFT code", "energy_above_hull_meV_per_atom": 32, "magnetic_order": "none"}, "notes_on_the_results": {"notes": ["Part of Ti 3d lies far down, among the s bands, which pull its lower mark down to −8.5 eV, so that isn't given as a value.", "Within 1.5 eV of the Fermi level the density of states, per eV and atom and averaged over about 0.1 eV, is highest (1.67) at +1.30 eV. Within 1.5 eV of the Fermi level it is lowest (0.032) at −0.55 eV.", "The remaining notes are on the crystal's structure and ground state.", "Another structure of this formula, one from the Materials Project in space group P3m1, lies 30 meV per atom below the crystal."]}, "run_times": {"this_property": ["Our DFT code, r²SCAN single point with density of states (10 atoms, 7×7×7 k-mesh, 14×14×14 k-mesh for the density of states): 28 s on 16 vCPUs (AMD EPYC)."]}}